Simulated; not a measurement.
{"formula": "Hf2InC", "space_group": "P6_3/mmc", "property": "phonon-limited electrical resistivity", "method": {"name": "Harmonic phonons and their coupling to the electrons by linear response in PBEsol, with spin–orbit coupling, and then the Boltzmann equation, whose result our own script scales to the converged plasma energy", "program": "dft", "known_error": "In our tests on 16 heavy metals it gave 0.6 to 1.3 times the measured resistivities, and typically 0.85 times."}, "notes": ["The mesh of phonons stands for a supercell 13 Å wide. The electrons' smearing of 0.4 eV, with which the phonons were calculated, can hide a weak charge-density wave. For the sums over the Fermi surface, the phonons and their coupling were interpolated onto a much denser mesh.", "The resistivity that is given without an axis is the inverse of the conductivity's mean over directions, the mean free path is a mean too, and the plasma energy a root mean square.", "The wire is a square one along the best of three directions at right angles, whose walls scatter every electron diffusely. Wires in other directions may differ: in our two tests on cubic metals, they gave up to 7% more in NiAl, and about twice as much in ReO₃.", "In our tests on 19 superconductors, which were without spin–orbit coupling, λ in PBEsol missed the value inferred from experiment by a factor of 1.4 on average.", "It's in PBEsol since we don't run r²SCAN's linear response with spin–orbit coupling."], "caution": "Some of these results are doubtful; see the notes after them.", "values": {"resistivity_300K_microohm_cm": 12, "resistivity_by_axis_300K_microohm_cm": {"a": 9.1, "c": 50}, "resistivity_rise_300K_percent_per_K": 0.38, "resistivity_77K_microohm_cm": 1.9, "resistivity_of_8nm_wire_along_best_of_three_axes_300K_microohm_cm": 19, "current_weighted_mean_free_path_300K_nm": 16, "drude_lifetime_300K_fs": 25, "electronic_thermal_conductivity_by_wiedemann_franz_300K_W_per_m_K": 59, "plasma_energy_eV": 4.0, "plasma_energy_by_axis_eV": {"a": 4.7, "c": 1.9}, "root_mean_square_fermi_speed_1e6_m_per_s": 0.65, "states_of_both_spins_at_fermi_level_per_eV_per_atom": 0.25, "electron_phonon_coupling_lambda": 0.16, "transport_electron_phonon_coupling": 0.18, "phonon_energy_below_which_half_of_the_transport_coupling_lies_meV": 17, "phonon_energy_below_which_half_of_the_resistivity_at_77K_lies_meV": 15}, "measured": ["Measured: resistivity 20 μΩ cm (polycrystal, 295 K).", "Measured: resistivity 19 μΩ cm (300 K).", "Measured: resistivity 55 μΩ cm (211 MAX phase, 300 K)."], "structure": {"cell": {"a": 3.314, "c": 14.784}, "sites": [["Hf", "4f", "1/3", "2/3", 0.5824], ["In", "2c", "1/3", "2/3", 0.25], ["C", "2a", 0, 0, 0]], "relaxed_in": "r²SCAN", "starting_structure": "a calculated one from the Materials Project"}, "ground_state": {"method": "r²SCAN", "program": "dft", "energy_above_hull_meV_per_atom": 0, "magnetic_order": "none"}, "notes_on_the_results": {"notes": ["The values aren't for the structure given, but for the one to which it relaxes again in PBEsol without spin–orbit coupling, where its volume is 2.0% smaller.", "In μΩ cm, the resistivity is 1207 times the transport coupling, λ_tr, over the square of the plasma energy in eV, times 0.91 for how fully 300 K excites the phonons, and times 0.99 for the rest: the current favours the states that scatter least, and the bands change within kT of the Fermi level. The rise with temperature and the value at 77 K are by Ziman's formula, which at 77 K lay 10 to 80% above the full Boltzmann equation in our tests.", "The mean free path isn't scaled to the converged plasma energy, and its convergence with the mesh for the Fermi surface wasn't checked. With an eighth of the points on the mesh for the Fermi surface, the resistivity comes out within 1%, and the wire's differs by under 1%. The full mesh's density of states is within 3% of the converged one. The phonons' own mesh wasn't refined. At q = (0, 0, 0.5) and q = (0.5, 0, 0.5) in the reciprocal axes of the cell that is given, where a distortion would double the primitive cell, the phonons are merely interpolated, so an instability there could be missed."]}, "run_times": {"this_property": ["PBEsol single point, 2 runs (8 atoms): 3 s (98 k-points) and 18 s (900 k-points) on 4 vCPUs (AMD EPYC).", "PBEsol relaxation (8 atoms, 363 k-points, 6 steps): 12 s on 4 vCPUs (Intel Xeon Platinum 8488C).", "PBEsol+SOC DFPT electron–phonon coupling with its ground state, Boltzmann resistivity and Eliashberg equations (8 atoms, 432 k-points, 16-point q-mesh, 8,192-point fine k- and q-mesh): 47 min on 60 vCPUs (AMD EPYC).", "Together these used 47 vCPU-hours."]}}